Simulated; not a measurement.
{"molecule": "BMe2(NiPr2)", "what": "The cross section and rate for the ionisation of (diisopropylamino)dimethylborane by electrons, with its polarisability, in the gas", "formula": "C8H20BN", "ligands": {"Me": "methyl", "NiPr2": "diisopropylamido"}, "about": "Each species is calculated as one molecule in vacuum, in its lowest form found. Molecules are chosen to fill series, and some have never been made.", "series": ["The ions of MMe2(NiPr2), in the gas", "The ions of B(NiPr2)X2, in the gas", "The ions of BMe2X, in the gas"], "method": {"structure": "The lowest form found of the neutral, a singlet, from starts that the learned potential OrbMol-v2 proposed. It was relaxed in ωB97X-D3(BJ), in PySCF.", "cross_section": "The binary-encounter-Bethe (BEB) model of Kim and Rudd (Phys. Rev. A 50, 3954), a formula with no fitted constant, on the binding and kinetic energies of Hartree–Fock orbitals from PySCF 2.15.1. Those are in def2-TZVP. The level with the largest share (99%) of the orbital that ωB97X-D3(BJ)'s ion lacks is moved to ωB97M-V's vertical ionisation energy, as is any that lies above that, and the others keep Hartree–Fock's energies, which are often too deep. The rates depend strongly on those levels, so they're rougher than the peak. It's the total over all the ions that a collision gives, but leaves out excitation followed by autoionisation. Orbitals of like energies are listed together.", "on_G₀W₀'s_levels": "The same sum, on ωB97X-D3(BJ)'s orbitals in that basis, with their binding energies from PySCF's G₀W₀ (density-fitted, by analytic continuation), and with no level moved. Each estimates a band of the photoelectron spectrum, without spin–orbit coupling, though beyond about 20 eV a real band often breaks up into satellites. Levels that DFT puts deeper than 40 eV only keep DFT's energies, and are marked so. A level's make-up is Löwdin's, in the free atoms' orbitals.", "dipole_and_polarisability": "ωB97M-V without its VV10 term, in PySCF, with all electrons in x2c-TZVPPall and diffuse functions. The polarisability is the electronic part alone, from the dipole in small static fields."}, "checks_against_measurements": ["On 13 measured peak cross sections of main-group molecules (etchants, CO2 and halides of Si, Ga, Ge and Sn), BEB on Hartree–Fock's levels is off by a mean of 1.54 Å² (20.6%), and it misses the limits that were set beforehand (20% in values, 50% in their differences, and 85% of those with the right sign). Its mean signed error is -9.8%, and its largest is 3.71 Å². Its differences between related molecules are 38% off, and 10 of the 11 that are clearly not zero have the right sign. On those 13, BEB on G₀W₀'s levels is off by 22.7%, and misses the limits too. On 7 more (alcohols, oxides of nitrogen and C2H2), which are too few to judge, the two are off by 12.5% and 20.6%, or 16.1% and 19.5% with a rough value for SiMe4.", "The rates, and the cross sections away from the peak, aren't checked.", "On 240 measured photoelectron bands up to 20 eV, of 50 small closed-shell molecules with no metal (matched in order), G₀W₀ is off by a mean of 0.24 eV (1.6%) and at most 1.0 eV, which passes the limit of 3% that was set beforehand. On 58 measured first bands of closed shells, many with heavy atoms, G₀W₀ is off by a mean of 0.15 eV (1.3%) and at most 0.5 eV, which passes the limit of 3% that was set beforehand. Radicals' aren't checked.", "On 16 measured polarisabilities (of hydrides, halides, three metallocenes and OsO4), ωB97M-V is off by a mean of 0.31 Å³ (3.6%), which passes the limit of 6% that was set beforehand, as do its trends. It had no case like this one, so this counts as unchecked."], "vertical_ionisation_energy_eV": {"ωB97M-V": 8.61, "PBE0-D3(BJ)": 8.41, "r²SCAN-D4": 8.3, "B2GP-PLYP-D3(BJ)": 8.61}, "Hartree–Fock_orbitals_[binding_eV,kinetic_eV,electrons]": [[9.9, 43.1, 2, "moved to the ionisation energy"], [11.4, 35.1, 2], [12.1, 35.6, 2], [12.6, 33.1, 2], [13.0, 34.0, 2], [13.5, 31.9, 4], [13.7, 31.3, 2], [13.9, 26.4, 2], [14.0, 29.1, 2], [14.4, 26.9, 4], [14.9, 25.3, 2], [15.1, 27.9, 4], [15.4, 26.5, 2], [16.1, 27.6, 4], [16.4, 28.0, 2], [17.5, 30.0, 2], [18.3, 30.7, 2], [21.0, 37.4, 2], [22.2, 35.2, 2], [24.6, 33.6, 2], [25.3, 34.8, 4], [25.7, 33.2, 2], [27.2, 39.2, 2], [28.7, 36.1, 2], [32.9, 44.9, 2], [205.9, 296.6, 2], [305.2, 435.9, 16], [422.8, 601.8, 2]], "BEB_cross_section_Å²": {"10 eV": 0.218, "12 eV": 0.582, "15 eV": 2.28, "20 eV": 7.9, "30 eV": 16.4, "50 eV": 23.7, "70 eV": 25.4, "100 eV": 24.8, "200 eV": 19.7, "500 eV": 11.5, "1000 eV": 6.98}, "its_peak": {"eV": 76, "Å²": 25.4}, "BEB_rate_coefficient_for_Maxwellian_electrons_m³_per_s": {"kT = 2 eV": {"value": 4.5e-16, "with_the_methods'_highest_and_lowest_ionisation_energies": [4.5e-16, 5e-16]}, "kT = 3 eV": {"value": 3.8e-15, "with_the_methods'_highest_and_lowest_ionisation_energies": [3.8e-15, 4.1e-15]}, "kT = 5 eV": {"value": 2.8e-14, "with_the_methods'_highest_and_lowest_ionisation_energies": [2.8e-14, 2.9e-14]}, "kT = 10 eV": {"value": 1.6e-13, "with_the_methods'_highest_and_lowest_ionisation_energies": [1.6e-13, 1.6e-13]}}, "on_G₀W₀'s_levels": {"G₀W₀_levels_[binding_eV,kinetic_eV,electrons,make-up]": [[9.0, 44.0, 2, "60% N 2p, 21% C 2p"], [10.6, 35.5, 2, "62% C 2p"], [11.3, 36.6, 2, "50% C 2p, 32% H 1s"], [11.8, 33.7, 2, "54% C 2p, 39% H 1s"], [12.2, 34.6, 2, "73% C 2p, 25% H 1s"], [12.4, 33.5, 2, "57% C 2p, 26% H 1s"], [12.8, 31.5, 4, "57% C 2p, 34% H 1s"], [13.1, 30.5, 2, "58% C 2p, 30% H 1s"], [13.2, 27.2, 2, "58% C 2p, 40% H 1s"], [13.6, 27.6, 4, "60% C 2p, 37% H 1s"], [14.0, 25.7, 2, "60% C 2p, 33% H 1s"], [14.2, 28.9, 4, "62% C 2p, 31% H 1s"], [14.3, 26.6, 2, "59% C 2p, 29% H 1s"], [15.0, 28.3, 6, "62% C 2p, 24% H 1s"], [16.0, 31.3, 2, "54% C 2p"], [16.7, 30.8, 2, "56% C 2p, 20% H 1s"], [18.8, 38.0, 2, "25% C 2p, 23% H 1s"], [19.8, 36.0, 2, "30% C 2s, 28% H 1s"], [21.6, 34.4, 2, "48% C 2s, 35% H 1s"], [22.4, 35.1, 6, "48% C 2s, 33% H 1s"], [23.6, 40.3, 2, "40% C 2s, 22% H 1s"], [24.9, 37.0, 2, "60% C 2s, 21% H 1s"], [27.9, 45.3, 2, "37% N 2s, 30% C 2s"], [185.5, 296.1, 2, "99% B 1s", "DFT's"], [279.3, 435.5, 16, "99% C 1s", "DFT's"], [391.8, 601.3, 2, "100% N 1s", "DFT's"]], "BEB_cross_section_Å²": {"10 eV": 0.146, "12 eV": 0.676, "15 eV": 3.33, "20 eV": 9.92, "30 eV": 19.5, "50 eV": 27.1, "70 eV": 28.5, "100 eV": 27.6, "200 eV": 21.7, "500 eV": 12.6, "1000 eV": 7.61}, "its_peak": {"eV": 72, "Å²": 28.6}, "BEB_rate_coefficient_for_Maxwellian_electrons_m³_per_s": {"kT = 2 eV": 5.4e-16, "kT = 3 eV": 4.9e-15, "kT = 5 eV": 3.5e-14, "kT = 10 eV": 1.9e-13}, "agreement": "Its first level, at 8.95 eV, is 4% above ωB97M-V's vertical ionisation energy. Its peak is 12% above that on Hartree–Fock's levels, and its rate at kT = 3 eV is 27% above theirs."}, "in_ωB97M-V": {"dipole_moment_D": 1.37, "mean_polarisability_Å³": 18.2}, "atoms_in_ωB97X-D3(BJ)_Å": "B 0.000 0.000 0.000; C 1.251 -0.664 -0.743; H 1.376 -1.728 -0.481; H 2.202 -0.166 -0.487; H 1.145 -0.612 -1.838; C -1.120 0.586 -0.965; H -1.468 -0.224 -1.632; H -0.652 1.329 -1.635; H -2.006 1.052 -0.520; C -2.476 -0.126 2.017; C -1.155 0.625 2.199; C -1.282 2.138 1.998; N -0.054 0.038 1.409; C 1.035 -0.531 2.224; C 0.563 -1.714 3.077; C 1.751 0.534 3.060; H -2.864 -0.040 0.993; H -2.340 -1.196 2.236; H -3.241 0.271 2.704; H -0.879 0.488 3.255; H -0.321 2.632 2.206; H -1.579 2.397 0.973; H -2.037 2.553 2.686; H 1.773 -0.927 1.517; H 0.091 -2.481 2.444; H -0.163 -1.409 3.847; H 1.419 -2.174 3.597; H 1.095 0.972 3.829; H 2.115 1.350 2.415; H 2.616 0.094 3.580", "run_times": ["ωB97X-D3(BJ) relaxations of a neutral species, with its vibrations, and its single points in four functionals and with spin–orbit coupling, and its ions at that structure, its Hartree–Fock orbitals and its dipole in small fields, in PySCF (30 atoms): 883 s on 16 vCPUs (AMD EPYC).", "ωB97X-D3(BJ) single points of a neutral and its cation, with the neutral's Hartree–Fock orbitals and G0W0 levels, in PySCF (30 atoms): 184 s on 16 vCPUs (AMD EPYC)."]}